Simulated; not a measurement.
{"formula": "BaZnGeSe4", "space_group": "Ama2", "property": "Raman spectrum", "method": {"name": "harmonic modes at Γ, from force constants by displacements in r²SCAN+rVV10, and Born charges and Raman tensors by perturbation theory in r²SCAN, with Placzek's formula for a powder's areas at 532 nm and 300 K, off resonance", "program": "The DFT code, with our own scripts for the modes, their symmetries and their areas", "known_error": "In our tests on 40 insulators, half of 110 measured Raman lines were met within 1.4%, and nine in ten within 7%; the line of largest area was the one that is measured strongest in 8 of 10 crystals (whose spectra we took from memory), and no efficiency was set against a measured one."}, "notes": ["Strongest means of largest area. Widths aren't calculated, and a narrow line may stand taller.", "Only a few kinds of bond are examined in naming a mode's motion, so it may also stretch others.", "Stability away from Γ wasn't calculated.", "The remaining notes are on the crystal's structure and ground state.", "The gap in r²SCAN+rVV10 is typically 20 to 30% too narrow, by our tests."], "caution": "Some of these results are doubtful; see the notes after them.", "values": {"lines_allowed_by_symmetry": 39, "strongest_line_cm-1": 209, "strongest_line_percent_of_area": 25, "strongest_line_efficiency_1e-9_per_cm_per_sr": 1900, "total_efficiency_1e-9_per_cm_per_sr": 7700, "lines": [{"frequency_cm-1": 31, "symmetry": "A2", "area_percent_of_strongest": null, "kinetic_energy_and_motion": "Ba 69%, Se 31%"}, {"frequency_cm-1": 44, "symmetry": "B2", "area_percent_of_strongest": null, "kinetic_energy_and_motion": "Se 66%, Zn 17%, Ge 16%"}, {"frequency_cm-1": 46, "symmetry": "A1", "area_percent_of_strongest": null, "kinetic_energy_and_motion": "Se 66%, Zn 17%"}, {"frequency_cm-1": 54, "symmetry": "B1", "area_percent_of_strongest": "<1", "kinetic_energy_and_motion": "Ba 51%, Se 45%"}, {"frequency_cm-1": 59, "symmetry": "A2", "area_percent_of_strongest": "<1", "kinetic_energy_and_motion": "Se 53%, Zn 41%"}, {"frequency_cm-1": 60, "symmetry": "A1", "area_percent_of_strongest": "<1", "kinetic_energy_and_motion": "Ba 57%, Se 27%"}, {"frequency_cm-1": 71, "symmetry": "B1", "area_percent_of_strongest": 22, "kinetic_energy_and_motion": "Se 42%, Zn 32%, Ba 24%"}, {"frequency_cm-1": 72, "symmetry": "A2", "area_percent_of_strongest": "<1", "kinetic_energy_and_motion": "Se 62%, Ge 28%"}, {"frequency_cm-1": 73, "symmetry": "B2", "area_percent_of_strongest": 25, "kinetic_energy_and_motion": "Se 40%, Zn 35%, Ba 22%"}, {"frequency_cm-1": 85, "symmetry": "A1", "area_percent_of_strongest": "<1", "kinetic_energy_and_motion": "Se 41%, Zn 30%, Ge 21%"}, {"frequency_cm-1": 90, "symmetry": "B2", "area_percent_of_strongest": 15, "kinetic_energy_and_motion": "Ba 45%, Se 32%, Ge 21%"}, {"frequency_cm-1": 91, "symmetry": "B1", "area_percent_of_strongest": 11, "kinetic_energy_and_motion": "Ba 43%, Se 39%, Ge 18%"}, {"frequency_cm-1": 100, "symmetry": "B1", "area_percent_of_strongest": 15, "kinetic_energy_and_motion": "Se 85%"}, {"frequency_cm-1": 107, "symmetry": "B2", "area_percent_of_strongest": "<1", "kinetic_energy_and_motion": "Ba 85%"}, {"frequency_cm-1": 109, "symmetry": "A2", "area_percent_of_strongest": "<1", "kinetic_energy_and_motion": "Se 70%, Ba 25%"}, {"frequency_cm-1": 120, "symmetry": "A2", "area_percent_of_strongest": 4, "kinetic_energy_and_motion": "Se 97%"}, {"frequency_cm-1": 126, "symmetry": "A2", "area_percent_of_strongest": "<1", "kinetic_energy_and_motion": "Se 90%"}, {"frequency_cm-1": 131, "symmetry": "A1", "area_percent_of_strongest": "<1", "kinetic_energy_and_motion": "Se 81%"}, {"frequency_cm-1": 131, "symmetry": "B2", "area_percent_of_strongest": 5, "kinetic_energy_and_motion": "Se 79%"}, {"frequency_cm-1": 131, "symmetry": "B1", "area_percent_of_strongest": 2, "kinetic_energy_and_motion": "Se 69%, Ba 25%"}, {"frequency_cm-1": 139, "symmetry": "B1", "area_percent_of_strongest": 4, "kinetic_energy_and_motion": "Se 68%, Ba 24%"}, {"frequency_cm-1": 146, "symmetry": "A1", "area_percent_of_strongest": 7, "kinetic_energy_and_motion": "Se 65%, Ge 17%, Zn 17%"}, {"frequency_cm-1": 147, "symmetry": "B2", "area_percent_of_strongest": 1, "kinetic_energy_and_motion": "Se 68%, Zn 16%, Ge 15%"}, {"frequency_cm-1": 159, "symmetry": "A1", "area_percent_of_strongest": "<1", "kinetic_energy_and_motion": "Se 77%, Zn 23%; stretches Zn–Se"}, {"frequency_cm-1": 161, "symmetry": "B2", "area_percent_of_strongest": 12, "kinetic_energy_and_motion": "Se 71%, Zn 26%; stretches Zn–Se"}, {"frequency_cm-1": 172, "symmetry": "A1", "area_percent_of_strongest": 7, "kinetic_energy_and_motion": "Se 78%, Zn 22%; stretches Zn–Se"}, {"frequency_cm-1": 173, "symmetry": "B1", "area_percent_of_strongest": 27, "kinetic_energy_and_motion": "Se 58%, Zn 40%; stretches Zn–Se"}, {"frequency_cm-1": 175, "symmetry": "B2", "area_percent_of_strongest": 18, "kinetic_energy_and_motion": "Se 78%, Zn 17%; stretches Zn–Se"}, {"frequency_cm-1": 177, "symmetry": "A2", "area_percent_of_strongest": "<1", "kinetic_energy_and_motion": "Se 57%, Zn 40%; stretches Zn–Se"}, {"frequency_cm-1": 207, "symmetry": "B2", "area_percent_of_strongest": 3, "kinetic_energy_and_motion": "Se 59%, Zn 34%; stretches Zn–Se"}, {"frequency_cm-1": 207, "symmetry": "A1", "area_percent_of_strongest": 86, "kinetic_energy_and_motion": "Se 58%, Zn 34%; stretches Zn–Se"}, {"frequency_cm-1": 209, "symmetry": "A1", "area_percent_of_strongest": 100, "kinetic_energy_and_motion": "Se 78%, Zn 18%"}, {"frequency_cm-1": 209, "symmetry": "B2", "area_percent_of_strongest": 13, "kinetic_energy_and_motion": "Se 76%, Zn 20%; stretches Zn–Se"}, {"frequency_cm-1": 271, "symmetry": "A1", "area_percent_of_strongest": 2, "kinetic_energy_and_motion": "Ge 55%, Se 40%; stretches Ge–Se"}, {"frequency_cm-1": 271, "symmetry": "B2", "area_percent_of_strongest": 5, "kinetic_energy_and_motion": "Ge 54%, Se 41%; stretches Ge–Se"}, {"frequency_cm-1": 273, "symmetry": "B1", "area_percent_of_strongest": 6, "kinetic_energy_and_motion": "Ge 56%, Se 41%; stretches Ge–Se"}, {"frequency_cm-1": 286, "symmetry": "A2", "area_percent_of_strongest": "<1", "kinetic_energy_and_motion": "Ge 55%, Se 40%; stretches Ge–Se"}, {"frequency_cm-1": 295, "symmetry": "A1", "area_percent_of_strongest": 8, "kinetic_energy_and_motion": "Ge 56%, Se 36%; stretches Ge–Se"}, {"frequency_cm-1": 298, "symmetry": "B2", "area_percent_of_strongest": 5, "kinetic_energy_and_motion": "Ge 59%, Se 33%; stretches Ge–Se"}], "optical_modes_by_where_symmetry_allows_them": {"Raman": "8A2", "Raman and infrared": "11A1 + 8B1 + 12B2"}, "mean_electronic_permittivity": 5.66}, "structure": {"cell": {"a": 11.321, "b": 11.262, "c": 6.266}, "sites": [["Ba", "4a", 0, 0, 0], ["Zn", "4b", 0.25, 0.2455, 0.4927], ["Ge", "4b", 0.25, 0.2602, 0.9944], ["Se", "4b", 0.25, 0.0908, 0.7664], ["Se", "4b", 0.25, 0.4178, 0.7475], ["Se", "8c", 0.0867, 0.2548, 0.2306]], "relaxed_in": "r²SCAN+rVV10", "starting_structure": "a calculated one from the Open Quantum Materials Database"}, "ground_state": {"method": "r²SCAN+rVV10", "program": "dft", "energy_above_hull_meV_per_atom": 0, "magnetic_order": "none"}, "notes_on_the_results": {"notes": ["Its lines under 50 cm⁻¹ aren't counted among the strongest, in the shares or in the efficiencies. They lie close to the laser's own line, and their areas go nearly as the inverse square of an unsure frequency. As calculated, and in percent of the strongest line above 50 cm⁻¹, those areas are under 1 at 31, under 1 at 44 and under 1 at 46 cm⁻¹.", "The line at 207 cm⁻¹ is 86% as strong as the strongest, so a small error could make them change places.", "In the vibration at 209 cm⁻¹, with the largest move of an atom taken as 0.1 Å, the first-order changes of length include +0.03 to +0.10 Å for Ge–Se (2.35 to 2.38 Å long, and changing most at 2.37), −0.05 to +0.17 Å for Zn–Se (2.45 to 2.51 Å long, and changing most at 2.45) and −0.05 to +0.01 Å for Ba–Se (3.35 to 3.38 Å long, and changing most at 3.38).", "For the three strongest lines above 50 cm⁻¹, the sites with at least 15% of the kinetic energy are: Se3 (35%), Se1 (27%), Zn (18%) and Se2 (16%) in the A1 line at 209 cm⁻¹; Zn (34%), Se3 (26%) and Se1 (22%) in the A1 line at 207 cm⁻¹; Se3 (57%) and Zn (40%) in the B1 line at 173 cm⁻¹. An element's sites are numbered in the structure's order.", "With a least direct gap of only 1.93 eV in r²SCAN+rVV10, the Raman strengths are rough, and in our test a gap of 1.2 eV gave ZnO the wrong strongest line. They grow fast as a gap narrows, so any error in the gap shows in them, and a laser of 2.33 eV that is near the real gap, or above it, gives other strengths, by resonance.", "Polar modes are given at their transverse frequencies, with only the Raman area that is scattered within about 15 cm⁻¹ of those. Their longitudinal and oblique waves scatter at other frequencies, up to 305 cm⁻¹, and are left out of the lines, the total and the shares."]}, "run_times": {"this_property": ["r²SCAN+rVV10 finite-difference Γ-point phonons with their ground state (14 atoms, 48 k-points): 2.4 min on 16 vCPUs (AMD EPYC).", "r²SCAN DFPT permittivity and Born charges with their ground state (14 atoms, 48 k-points, further k-points of its own for the field's response): 41 s on 16 vCPUs (AMD EPYC).", "r²SCAN DFPT Raman tensors and χ⁽²⁾ with their ground state (14 atoms, 32 k-points, 108-point k-mesh for the density and further k-points of its own for the field's response): 4.0 min on 16 vCPUs (AMD EPYC).", "Together these used 1.9 vCPU-hours."]}}